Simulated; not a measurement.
{"formula": "CaCu4P2", "space_group": "P4_2/mnm", "property": "surface energy and work function", "of": {"face": "(1 0 0)", "termination": "half a plane of Ca, with Cu at 0.61 Å beneath it as cut"}, "method": {"name": "r²SCAN on a slab", "program": "dft", "known_error": "In our r²SCAN tests, work functions were 0.2 eV too low on average and up to 0.7 (37 faces of 16 crystals), and five elements' mean surface energies within 21% of measurement; compounds' are untested."}, "notes": ["The surface stress is rough: in our test on one face of a metal, it went from 0.8 to 1.9 N/m with the mesh and the thickness.", "The cut leaves half of one plane on each side, and a face that ends in a whole plane can have very different values.", "The slab is bare and stoichiometric. A learned potential (PET-OMat) chose its cut and starting positions, from which r²SCAN relaxed it. A reconstruction may have been missed, and no other thickness was tried."], "caution": "The crystal's structure or ground state is in some doubt; see the notes after the results.", "structure": {"cell": {"a": 7.256, "c": 3.769}, "sites": [["Ca", "2a", 0, 0, 0], ["Cu", "8i", 0.1639, 0.5834, 0], ["P", "4f", 0.2805, 0.2805, 0]], "relaxed_in": "r²SCAN", "starting_structure": "a calculated one from the Materials Project", "slab": {"atoms": 56, "thickness_A": 14.5, "surface_cell": {"a": 7.26, "b": 7.54, "gamma": 90.0}}}, "values": {"surface_energy_J_per_m2": 1.24, "work_function_eV": 2.2, "tensile_surface_stress_averaged_over_directions_N_per_m": -0.1, "outer_atoms_move_out_from_slab_middle_A": {"Ca": -0.14}}, "ground_state": {"method": "r²SCAN", "program": "dft", "energy_above_hull_meV_per_atom": 0, "magnetic_order": "none"}, "notes_on_the_results": {"notes": ["The cut breaks 21.9 Cu–Cu (2.67 Å), 11.0 Ca–P (2.88 to 2.94 Å) and 7.3 Cu–P (2.36 Å) bonds per nm², for the two new faces together.", "Another cut of this face gives 1.22 J/m².", "The remaining notes are on the crystal's structure and ground state.", "Learned potentials relaxed some other structures of this formula and put them higher, and DFT didn't calculate them, so one may still be lower."]}, "run_times": {"this_property": ["The learned potential PET-OMat, first guess at the structure, which DFT may not use (14 atoms): 13 s on 4 vCPUs (AMD EPYC).", "The learned potential PET-OMat, screening and relaxations of candidate slabs, 3 runs (at most 112 atoms): from 96 s (1 face) to 4.1 min (11 faces) on 16 vCPUs (AMD EPYC), summing to 8.0 min.", "r²SCAN relaxation in a fixed cell (70 atoms, 20 k-points, cell with vacuum, 5 steps): 7 s on one H100 GPU.", "r²SCAN relaxation in a fixed cell (28 atoms, 40 k-points, cell with vacuum, 4 steps): 78 s on 4 vCPUs (Intel Xeon 6975P-C).", "r²SCAN single point (70 atoms, 42 k-points, cell with vacuum): 3.0 min on 16 vCPUs (AMD EPYC).", "r²SCAN single point, 3 runs: from 2.4 min (14 atoms, 1,134 k-points) to 4.9 min (28 atoms, 90 k-points, cell with vacuum) on 4 vCPUs, summing to 9.9 min.", "r²SCAN relaxation in a fixed cell, 2 runs (cell with vacuum): 65 s (56 atoms, 25 k-points, 4 steps) and 68 s (28 atoms, 50 k-points, 5 steps) on 16 vCPUs.", "r²SCAN single point, 4 runs: from 25 s (14 atoms, 1,080 k-points) to 2.7 min (56 atoms, 64 k-points, cell with vacuum) on 16 vCPUs (Intel Xeon), summing to 5.2 min.", "Together these used 5.7 vCPU-hours and 7 s of an H100.", "These runs were for 4 cuts of its faces together."]}}